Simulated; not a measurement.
{"formula": "La3Mg3PdIn2", "space_group": "P-62m", "property": "orbital make-up of the electronic states", "method": {"name": "r²SCAN, with Löwdin's projections of the states", "program": "our DFT code", "known_error": "In our tests on 61 crystals, our DFT code and VASP agreed within 0.05 eV on a centre and 1 point on a share nine times in ten, but another choice of orbitals often changes a share by 10 to 60% of itself, and typically moves a centre by 0.1 eV, or by 0.3 for an early metal's d and 0.7 for a metal's p."}, "notes": ["Our DFT code projects the states on free atoms' orbitals, made orthogonal by Löwdin's method, and our own script averages over energy, so counts and shares are approximate.", "A shell's centre is the mean energy of the middle 80% of its filled states, over all its element's atoms, and its marks are the means around their 10% and 90% points. Its count includes its share of the bonds, so a formally empty shell has one too.", "Energies are from the Fermi level, and states are counted down to −12 eV, or −17 for La 5d, In 5s and In 5p. A shell may have gaps between its marks, so its centre is a mean and needn't be a level. Weight in a distant band can pull a mark far out, and the centre too.", "Densities of states are of both spins, and are converged to about 5%, except beside narrow peaks and in dips. Those at the Fermi level are averaged over about 0.1 eV, so beside a steep edge they take in its tail.", "The rest of the states lies in shells that aren't named, such as most elements' outer s, or in no orbital, as between the atoms. Most metals' empty p shells aren't projected on, so their neighbours' counts and shares take in part of that weight.", "The d shell of La is wide enough to take in part of the neighbours' states, so its weight in the filled states and at the Fermi level can be too high.", "The f shell of La is empty in the free atom, so its count is mixed in from other states, and its weight in the filled states and at the Fermi level depends much on the projection.", "These states are calculated without spin–orbit coupling, which would split In 5p."], "values": {"filled_shells": {"La 5d": {"electrons_per_atom": 2.3, "centre_eV": -1.39, "lower_mark_eV": -4.4, "upper_mark_eV": -0.2}, "La 4f": {"electrons_per_atom": 0.1, "centre_eV": -1.08, "lower_mark_eV": -3.4, "upper_mark_eV": -0.1}, "Pd 4d": {"electrons_per_atom": 9.4, "centre_eV": -3.05, "lower_mark_eV": -3.4, "upper_mark_eV": -2.4}, "In 5s": {"electrons_per_atom": 1.3, "centre_eV": -5.26, "lower_mark_eV": -6.1, "upper_mark_eV": -3.1}, "In 5p": {"electrons_per_atom": 2.7, "centre_eV": -1.15, "lower_mark_eV": -3.0, "upper_mark_eV": -0.2}}, "states_at_the_fermi_level_per_eV_per_atom": 0.84, "mean_states_per_eV_per_atom_in_ranges_from_the_fermi_level": {"−1.5 to 0 eV": 0.73, "−0.3 to 0 eV": 1.05, "0 to 0.3 eV": 0.7, "0 to 1.5 eV": 0.63}, "shares_at_the_fermi_level_percent": {"La 5d": 53, "In 5p": 22, "La 4f": 3, "Pd 4d": 1, "the rest": 19}, "states_at_the_fermi_level_per_eV_per_atom_of_its_element": {"La 5d": 1.34, "La 4f": 0.077, "Pd 4d": 0.11, "In 5s": 0.017, "In 5p": 0.85}}, "structure": {"cell": {"a": 7.7, "c": 4.784}, "sites": [["La", "3f", 0.3992, 0, 0], ["Mg", "3g", 0.7715, 0, 0.5], ["Pd", "1a", 0, 0, 0], ["In", "2d", "1/3", "2/3", 0.5]], "relaxed_in": "r²SCAN", "starting_structure": "a calculated one from the Open Quantum Materials Database"}, "ground_state": {"method": "r²SCAN", "program": "our DFT code", "energy_above_hull_meV_per_atom": 30, "magnetic_order": "none"}, "notes_on_the_results": {"notes": ["Within 1.5 eV of the Fermi level the density of states, per eV and atom and averaged over about 0.1 eV, is highest (1.15) at −0.25 eV. It stays above half of that from −0.88 to +0.28 eV. Within 1.5 eV of the Fermi level it is lowest (0.30) at −1.45 eV."]}, "run_times": {"this_property": ["Our DFT code, r²SCAN single point with density of states (9 atoms, 288 k-points, 1,400-point k-mesh for the density of states): 41 s on 16 vCPUs (AMD EPYC)."]}}